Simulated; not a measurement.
{"formula": "Cs2KMg2F7", "space_group": "I4/mmm", "property": "orbital make-up of the electronic states", "method": {"name": "r²SCAN, with Löwdin's projections of the states", "program": "our DFT code", "known_error": "In our tests on 61 crystals, our DFT code and VASP agreed within 0.05 eV on a centre and 1 point on a share nine times in ten, but another choice of orbitals often changes a share by 10 to 60% of itself, and typically moves a centre by 0.1 eV, or by 0.3 for an early metal's d and 0.7 for a metal's p."}, "notes": ["Our DFT code projects the states on free atoms' orbitals, made orthogonal by Löwdin's method, and our own script averages over energy, so counts and shares are approximate.", "A shell's centre is the mean energy of the middle 80% of its filled states, over all its element's atoms, and its marks are the means around their 10% and 90% points. Its count includes its share of the bonds, so a formally empty shell has one too.", "What a shell has below the lowest energy that is counted, as in the 2s bands of N, O and F, is left out, so its count can be short.", "Energies are from the valence-band top, and states are counted down to −12 eV, or −17 for Cs 5p and K 3p. A shell may have gaps between its marks, so its centre is a mean and needn't be a level. Weight in a distant band can pull a mark far out, and the centre too.", "The shares of the highest filled and the lowest empty state are means over any states that are degenerate with them. Those within 0.3 eV can differ, since a flatter band nearby can outweigh that state.", "The empty d shell of Cs isn't projected on, so the other atoms' shares take in part of that weight.", "These states are calculated without spin–orbit coupling, which would split Cs 5p.", "The remaining notes are on the crystal's structure and ground state.", "The gap of a halide in r²SCAN is typically 25 to 35% too narrow, by our tests."], "caution": "Some of these results are doubtful; see the notes after them.", "values": {"filled_shells": {"Cs 5p": {"electrons_per_atom": 5.9, "centre_eV": -4.82, "lower_mark_eV": -5.4, "upper_mark_eV": -3.2}, "K 3p": {"electrons_per_atom": 6.0, "centre_eV": -9.37, "lower_mark_eV": -9.4, "upper_mark_eV": -9.3}, "F 2p": {"electrons_per_atom": 5.8, "centre_eV": -1.08, "lower_mark_eV": -2.5, "upper_mark_eV": -0.3}}, "shares_within_0.3_eV_of_the_valence_band_top_percent": {"F 2p": 95, "the rest": 5}, "shares_within_0.3_eV_of_the_conduction_band_bottom_percent": {"F 2p": 1, "the rest": 99}, "shares_of_the_highest_filled_state_percent": {"F 2p": 93, "the rest": 7}, "shares_of_the_lowest_empty_state_percent": {"the rest": 100}}, "structure": {"cell": {"a": 4.094, "c": 22.824}, "sites": [["Cs", "4e", 0, 0, 0.1848], ["K", "2a", 0, 0, 0], ["Mg", "4e", 0, 0, 0.414], ["F", "2b", 0, 0, 0.5], ["F", "4e", 0, 0, 0.327], ["F", "8g", 0, 0.5, 0.0854]], "relaxed_in": "r²SCAN", "starting_structure": "a calculated one, made by putting other elements into a structure from the Materials Project or the Crystallography Open Database and relaxing it with the learned potential PET-OMat"}, "ground_state": {"method": "r²SCAN", "program": "our DFT code", "energy_above_hull_meV_per_atom": 8, "magnetic_order": "none"}, "notes_on_the_results": {"notes": ["The highest energy at which Cs 5p holds most of the states is −4.22 eV, and the next band begins 0.60 eV above that. The highest energy at which K 3p holds most of the states is −9.27 eV, and the next band begins 3.55 eV above that.", "The rest of the states lies in shells that aren't named, such as most elements' outer s, or in no orbital, as between the atoms. At the conduction-band bottom it is so large that the named shells are a poor description. Most metals' empty p shells aren't projected on, so their neighbours' counts and shares take in part of that weight."]}, "run_times": {"this_property": ["Our DFT code, r²SCAN single point with density of states (12 atoms, 6×6×6 k-mesh, 14×14×14 k-mesh for the density of states): 8 s on 16 vCPUs (AMD EPYC)."]}}